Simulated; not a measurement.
{"formula": "LaPtSn3", "space_group": "Cmmm", "property": "orbital make-up of the electronic states", "method": {"name": "r²SCAN, with Löwdin's projections of the states", "program": "our DFT code", "known_error": "In our tests on 61 crystals, our DFT code and VASP agreed within 0.05 eV on a centre and 1 point on a share nine times in ten, but another choice of orbitals often changes a share by 10 to 60% of itself, and typically moves a centre by 0.1 eV, or by 0.3 for an early metal's d and 0.7 for a metal's p."}, "notes": ["Our DFT code projects the states on free atoms' orbitals, made orthogonal by Löwdin's method, and our own script averages over energy, so counts and shares are approximate.", "A shell's centre is the mean energy of the middle 80% of its filled states, over all its element's atoms, and its marks are the means around their 10% and 90% points. Its count includes its share of the bonds, so a formally empty shell has one too.", "Energies are from the Fermi level, and states are counted down to −12 eV, or −17 for La 5d, Sn 5s and Sn 5p. A shell may have gaps between its marks, so its centre is a mean and needn't be a level. Weight in a distant band can pull a mark far out, and the centre too.", "Densities of states are of both spins, and are converged to about 5%, except beside narrow peaks and in dips. Those at the Fermi level are averaged over about 0.1 eV, so beside a steep edge they take in its tail.", "The rest of the states lies in shells that aren't named, such as most elements' outer s, or in no orbital, as between the atoms. Most metals' empty p shells aren't projected on, so their neighbours' counts and shares take in part of that weight.", "The d shell of La is wide enough to take in part of the neighbours' states, so its weight in the filled states and at the Fermi level can be too high.", "The f shell of La is empty in the free atom, so its count is mixed in from other states, and its weight in the filled states and at the Fermi level depends much on the projection.", "These states are calculated without spin–orbit coupling, which would split Pt 5d and Sn 5p.", "The remaining notes are on the crystal's structure and ground state.", "r²SCAN puts grey tin, the reference for Sn, about 0.1 eV per atom too far below white tin, the metal (against the real difference in Mehl et al., arXiv:2010.07168). So a metal's formation energy can be about 0.1 eV too high for each Sn atom, as our fit to measured intermetallics also finds, with a wide scatter. That changes its energy above the hull only where elemental Sn is a competing phase."], "values": {"filled_shells": {"La 5d": {"electrons_per_atom": 2.2, "centre_eV": -2.32, "lower_mark_eV": -7.1, "upper_mark_eV": -0.4}, "La 4f": {"electrons_per_atom": 0.2, "centre_eV": -1.73, "lower_mark_eV": -5.1, "upper_mark_eV": -0.2}, "Pt 5d": {"electrons_per_atom": 9.0, "centre_eV": -3.94, "lower_mark_eV": -5.5, "upper_mark_eV": -2.1}, "Sn 5s": {"electrons_per_atom": 1.4, "centre_eV": -7.87, "lower_mark_eV": -10.1, "upper_mark_eV": -3.1}, "Sn 5p": {"electrons_per_atom": 2.6, "centre_eV": -3.25, "lower_mark_eV": -7.3, "upper_mark_eV": -0.9}}, "states_at_the_fermi_level_per_eV_per_atom": 0.26, "mean_states_per_eV_per_atom_in_ranges_from_the_fermi_level": {"−1.5 to 0 eV": 0.48, "−0.3 to 0 eV": 0.29, "0 to 0.3 eV": 0.26, "0 to 1.5 eV": 0.55}, "shares_at_the_fermi_level_percent": {"Sn 5p": 36, "La 5d": 35, "Pt 5d": 11, "Sn 5s": 8, "La 4f": 6, "the rest": 4}, "states_at_the_fermi_level_per_eV_per_atom_of_its_element": {"La 5d": 0.46, "La 4f": 0.077, "Pt 5d": 0.14, "Sn 5s": 0.034, "Sn 5p": 0.16}}, "structure": {"cell": {"a": 4.624, "b": 24.687, "c": 4.561}, "sites": [["La", "4i", 0, 0.1672, 0], ["Pt", "4j", 0, 0.3867, 0.5], ["Sn", "4i", 0, 0.4424, 0], ["Sn", "4j", 0, 0.0579, 0.5], ["Sn", "4j", 0, 0.282, 0.5]], "relaxed_in": "r²SCAN", "starting_structure": "a calculated one from the Alexandria database"}, "ground_state": {"method": "r²SCAN", "program": "our DFT code", "energy_above_hull_meV_per_atom": 11, "magnetic_order": "none"}, "notes_on_the_results": {"notes": ["Within 1.5 eV of the Fermi level the density of states, per eV and atom and averaged over about 0.1 eV, is highest (1.32) at the upper end of that range. Within 1.5 eV of the Fermi level it is lowest (0.26) at +0.15 eV."]}, "run_times": {"this_property": ["Our DFT code, r²SCAN single point with density of states (10 atoms, 8×8×8 k-mesh, 15×15×15 k-mesh for the density of states): 63 s on 16 vCPUs (AMD EPYC)."]}}